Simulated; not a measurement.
{"formula": "Sc4Mg", "space_group": "I4/mmm", "property": "a calculation that gave no result", "of": {"calculation": "magnetocrystalline anisotropy", "settings": {"functional": "r2SCAN", "self-consistent": false}}, "method": {"name": "magnetocrystalline anisotropy, for the crystal as relaxed in r²SCAN", "program": "dft"}, "notes": ["The remaining notes are on the crystal's structure and ground state.", "r²SCAN can give a metal moments that are too large, or that the real one lacks, and can choose the wrong order."], "caution": "The crystal's structure or ground state is in some doubt; see the notes after the results.", "structure": {"cell": {"a": 3.317, "c": 22.428}, "sites": [["Sc", "4e", 0, 0, 0.197], ["Sc", "4e", 0, 0, 0.4027], ["Mg", "2a", 0, 0, 0]], "relaxed_in": "r²SCAN", "starting_structure": "a calculated one from the Alexandria database"}, "ground_state": {"method": "r²SCAN", "program": "dft", "energy_above_hull_meV_per_atom": 27, "magnetic_order": "ferromagnetic", "kind_of_order_is_decided_in_this_method": false}, "notes_on_the_results": {"notes": ["The anisotropy is not settled, since the spins' response to spin–orbit coupling could not be solved.", "The remaining notes are on the crystal's structure and ground state.", "The magnetic order is undecided, since the lowest states are too close to rank with confidence."]}, "run_times": {"this_calculation": ["r²SCAN single point with force-theorem magnetic anisotropy, stopped by an error (5 atoms, 392 k-points, spin-polarised): 20 s on 16 vCPUs (AMD EPYC)."]}}